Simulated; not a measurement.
{"formula": "Ba3SrBi2O9", "space_group": "P-3m1", "property": "band gap under pressure", "method": {"name": "r²SCAN, from cells of slightly less and more volume with the shape and atoms relaxed, at 0 K", "program": "dft", "known_error": "In our tests of r²SCAN on nine mostly stiff crystals without moments, the gap's dE/d ln V was on average 1.0 eV from the measured one and its dE/dP 7 meV per GPa, though a soft crystal's error per GPa can be many times that."}, "notes": ["The slopes leave out spin–orbit coupling, which can change them."], "caution": "The crystal's structure or ground state is in some doubt; see the notes after the results.", "structure": {"cell": {"a": 6.138, "c": 7.64}, "sites": [["Ba", "1a", 0, 0, 0], ["Ba", "2d", "1/3", "2/3", 0.3271], ["Sr", "1b", 0, 0, 0.5], ["Bi", "2d", "1/3", "2/3", 0.8348], ["O", "3e", 0.5, 0, 0], ["O", "6i", 0.1734, 0.8266, 0.6898]], "relaxed_in": "r²SCAN", "starting_structure": "a calculated one from the Alexandria database"}, "values": {"gap_slope_with_pressure_meV_per_GPa": 52.5, "gap_slope_with_log_volume_eV": -5.15, "least_direct_gap_slope_with_log_volume_eV": -4.6, "hydrostatic_bulk_modulus_GPa": 98.1}, "ground_state": {"method": "r²SCAN", "program": "dft", "energy_above_hull_meV_per_atom": 13, "band_gap_eV": 0.67, "band_gap_with_spin_orbit_eV": 0.66, "magnetic_order": "none"}, "notes_on_the_results": {"notes": ["With 2% less and more volume (steps of 0.02 in ln V), and the shape and atoms relaxed, the pressure changes by +2.11 and −1.82 GPa, which is a bulk modulus of 98.1 GPa. Each 1% of volume changes a by 0.28% and c by 0.44%.", "The r²SCAN gap changes by +110 meV when squeezed and by −96 meV when stretched, so dE/d ln V is −5.15 eV and dE/dP is 52.5 meV per GPa.", "The least direct gap changes by +88 meV when squeezed and by −96 meV when stretched, so its dE/d ln V is −4.60 eV and its dE/dP is 46.9 meV per GPa.", "The remaining notes are on the crystal's structure and ground state.", "The crystal lies 13 meV per atom above another structure of this formula, one from our own calculations in space group C2.", "At its size, the gap in r²SCAN is typically 20 to 40% too narrow, by our tests, and can be under half the real one."]}, "run_times": {"this_property": ["r²SCAN relaxation in a fixed cell, 7 runs (15 atoms, 144 k-points): from 9 s (1 step) to 14 s (5 steps) on 16 vCPUs (AMD EPYC), summing to 85 s.", "r²SCAN single point with band energies, 3 runs (15 atoms, 100 k-points, bands at 35 k-points): 17 to 22 s each on 4 vCPUs (AMD EPYC), summing to 59 s.", "Together these used 27 vCPU-minutes."]}}